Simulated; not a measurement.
{"formula": "PtSnF6", "space_group": "C2/m", "property": "electric field gradients and quadrupole couplings", "method": {"name": "r²SCAN+rVV10", "program": "dft", "known_error": "In our tests on 74 crystals, 83 quadrupole couplings of various elements lay typically 10% from the measured ones, and within 25% four times in five, though small ones can be far off."}, "notes": ["The gradients are for atoms at rest. Vzz is the tensor's principal value of largest size. A site's number counts its element's sites in the structure's order.", "Spin–orbit coupling is left out, which can move the gradients at and beside Pt and Sn. In our tests it moved some heavy elements' by next to nothing, and Bi's in Bi₂Se₃ by over half.", "The remaining notes are on the crystal's structure and ground state.", "In our tests on compounds of Rh, Ir, Pd, Pt or Au with oxygen or a halogen, the gap in r²SCAN+rVV10 was typically 30 to 50% narrower than HSE06's, which may itself be too wide.", "With spin–orbit coupling a gap in r²SCAN+rVV10 is usually too narrow, so it needn't be nearer the real one than the gap without."], "caution": "The crystal's structure or ground state is in some doubt; see the notes after the results.", "values": {"sites": {"Pt": {"Vzz_1e21_V_per_m2": null}, "Sn": {"Vzz_1e21_V_per_m2": -22.1, "asymmetry": 0.06}, "F1": {"Vzz_1e21_V_per_m2": 15.3, "asymmetry": 0.05, "Vzz_axis": "towards a neighbouring Sn"}, "F2": {"Vzz_1e21_V_per_m2": 17.5, "asymmetry": 0.38, "Vzz_axis": "at 16° to its shortest bond (to Pt)"}}}, "structure": {"cell": {"a": 8.936, "b": 5.595, "c": 4.811, "beta": 109.67}, "sites": [["Pt", "2a", 0, 0, 0], ["Sn", "2d", 0, 0.5, 0.5], ["F", "4i", 0.3107, 0, 0.595], ["F", "8j", 0.0948, 0.2462, 0.8111]], "relaxed_in": "r²SCAN+rVV10", "starting_structure": "a calculated one from the Alexandria database"}, "ground_state": {"method": "r²SCAN+rVV10", "program": "dft", "energy_above_hull_meV_per_atom": 91, "magnetic_order": "none"}, "notes_on_the_results": {"notes": ["In 10²¹ V/m², Vzz comes out as −49.6 (asymmetry 0.02) at Pt. That isn't given as a value, since it's what is left of large parts that cancel, on which our codes have disagreed.", "By Löwdin's projections, F1's p orbital along the axis of Vzz holds 1.73 electrons, and the two across it 1.94 each on average; F2's p orbital along the axis of Vzz holds 1.71 electrons, and the two across it 1.94 each on average. These counts move charge from anions to cations, so they compare only between sites with like neighbours, and to about 0.03 electron. In our tests such counts followed large changes of a gradient, but not always those of about 10%.", "The remaining notes are on the crystal's structure and ground state.", "The crystal's relaxation moved far from the starting structure.", "The crystal's relaxation began in space group P-1 with 8 atoms in the primitive cell, and ended within 0.03 Å of the higher symmetry of space group C2/m."]}, "run_times": {"this_property": ["r²SCAN+rVV10 single point with electric field gradients (8 atoms, 378 k-points): 8 s on 16 vCPUs (AMD EPYC).", "r²SCAN+rVV10 single point (8 atoms, 378 k-points): 9 s on 16 vCPUs (AMD EPYC).", "Together these used 4.5 vCPU-minutes."]}}